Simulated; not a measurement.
{"formula": "Sc8CAs3S3", "space_group": "R-3m", "property": "Bader charges", "method": {"name": "r²SCAN, with Bader's analysis of the density", "program": "our DFT code", "known_error": "In our tests on over 100 crystals, our DFT code's and VASP's mean charges of an element differed by 0.01 e in the median, and by about 0.3 e at most, in perchlorates, where our DFT code's match a calculation with all the electrons."}, "notes": ["Sites are numbered by element in the order of the structure's list, and are given only where an element's atoms differ by 0.05 e or more.", "A Bader charge is not an oxidation state: in a salt it's usually smaller, and in an alloy it also counts how the atoms share the space.", "Our own script averages the atoms' charges, and gives any maximum of the density on a bond between two like atoms of a non-metal or metalloid to those atoms.", "Electrons between the atoms, as in an electride, count as an atom's unless the density has a maximum there."], "values": {"mean_charges_e": {"Sc": 1.6, "C": -2.3, "As": -1.86, "S": -1.64}, "charges_of_unlike_sites_e": {"Sc1": 1.67, "Sc2": 1.58}, "mean_basin_volumes_Å3": {"Sc": 12.4, "C": 19.2, "As": 30.9, "S": 27.2}}, "structure": {"cell": {"a": 7.421, "c": 18.419}, "sites": [["Sc", "6c", 0, 0, 0.2504], ["Sc", "18h", 0.1492, 0.8508, 0.0731], ["C", "3a", 0, 0, 0], ["As", "9d", 0.5, 0, 0.5], ["S", "9e", 0.5, 0, 0]], "relaxed_in": "r²SCAN", "starting_structure": "a calculated one from the Alexandria database"}, "ground_state": {"method": "r²SCAN", "program": "our DFT code", "energy_above_hull_meV_per_atom": 70, "magnetic_order": "none"}, "run_times": {"this_property": ["Our DFT code, r²SCAN single point with Bader charges (15 atoms, 7×7×7 k-mesh): 14 s on 16 vCPUs (Intel Xeon)."]}}